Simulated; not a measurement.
{"formula": "WO3", "space_group": "P6_3cm", "property": "phonon spectrum", "method": {"name": "harmonic phonons by finite displacements in r²SCAN", "program": "Our DFT code for the forces and phonopy 4.13 for the interpolation, with our own scripts for the force constants and sums", "known_error": "In our tests of r²SCAN, 11 of 136 crystals with a measured structure had an imaginary mode, and in 7 crystals whose lowest mode was at 20i to 73i cm⁻¹, VASP's lay within 9 cm⁻¹ of it."}, "notes": ["The force constants are from frozen waves at 4 distinct wavevectors, on a superlattice that is at least 14 Å across.", "The LO–TO splitting is from Born charges and ε∞ found by perturbation theory in our DFT code with r²SCAN.", "The zone's boundary is listed only where a wave doubles the cell.", "The dispersion's lines are in the reciprocal axes of the conventional cell, and run from Γ up to the wave that doubles the primitive cell. A point with * is interpolated, which is least sure for the lowest branches, and can make a real mode imaginary. At ζ = 0 the longitudinal modes have their shift for that direction.", "A negative frequency is an imaginary one.", "The values leave out spin–orbit coupling.", "The remaining notes are on the crystal's structure and ground state.", "The gap in r²SCAN is typically 20 to 30% too narrow, by our tests.", "With spin–orbit coupling a gap in r²SCAN is usually too narrow, so it needn't be nearer the real one than the gap without."], "caution": "Some of these results are doubtful; see the notes after them.", "structure": {"cell": {"a": 7.385, "c": 7.674}, "sites": [["W", "6c", 0.471, 0, 0], ["O", "6c", 0.4969, 0, 0.2303], ["O", "12d", 0.2086, 0.4253, 0.4775]], "relaxed_in": "r²SCAN", "starting_structure": "a calculated one from the Materials Project"}, "values": {"has_imaginary_modes": true, "most_imaginary_frequency_cm-1": -35, "most_imaginary_at": "Γ", "highest_frequency_cm-1": 1056, "optical_frequencies_at_gamma_cm-1": [-35, 22, 22, 69, 69, 84, 92, 92, 106, 160, 160, 187, 187, 195, 212, 212, 216, 236, 236, 246, 261, 265, 265, 290, 294, 294, 303, 303, 316, 316, 326, 329, 329, 329, 333, 333, 341, 352, 352, 384, 396, 401, 409, 409, 415, 415, 442, 442, 450, 458, 462, 633, 633, 657, 657, 672, 717, 729, 729, 766, 784, 799, 810, 810, 1004, 1004, 1025, 1055, 1055], "frequencies_at_zone_boundary_cm-1": {"M": [-10, 46, 54, 80, 82, 94, 120, 123, 131, 136, 137, 140, 143, 150, 171, 172, 175, 187, 192, 215, 229, 236, 238, 249, 262, 279, 288, 292, 296, 306, 306, 317, 319, 320, 329, 330, 331, 331, 347, 350, 351, 383, 394, 408, 413, 421, 421, 425, 426, 442, 448, 448, 448, 463, 640, 662, 707, 711, 719, 752, 759, 767, 772, 774, 789, 809, 959, 990, 1004, 1033, 1045, 1055], "A": [50, 50, 50, 50, 94, 94, 137, 137, 137, 137, 143, 143, 159, 159, 161, 161, 161, 161, 210, 210, 210, 210, 259, 259, 259, 259, 261, 261, 293, 293, 309, 309, 309, 309, 330, 330, 330, 330, 381, 381, 397, 397, 397, 397, 397, 397, 424, 424, 424, 424, 426, 426, 461, 461, 648, 648, 648, 648, 714, 714, 790, 790, 790, 790, 791, 791, 1006, 1006, 1030, 1030, 1030, 1030], "L": [66, 66, 113, 113, 116, 116, 119, 119, 136, 136, 140, 140, 164, 164, 165, 165, 174, 174, 209, 209, 227, 227, 235, 235, 235, 235, 258, 258, 266, 266, 302, 302, 312, 312, 336, 336, 372, 372, 382, 382, 383, 383, 403, 403, 404, 404, 417, 417, 429, 429, 449, 449, 453, 453, 654, 654, 737, 737, 756, 756, 771, 771, 779, 779, 794, 794, 1006, 1006, 1020, 1020, 1031, 1031]}, "dispersion_cm-1": {"(ζ, 0, 0)": {"ζ = 0": [-35, 0, 0, 0, 22, 22, 69, 69, 84, 92, 92, 105, 160, 169, 187, 187, 195, 212, 214, 216, 236, 246, 261, 265, 265, 287, 290, 294, 298, 303, 303, 316, 326, 329, 329, 329, 333, 333, 341, 350, 352, 353, 384, 396, 401, 409, 409, 415, 442, 442, 450, 450, 458, 462, 633, 633, 657, 672, 717, 729, 729, 766, 784, 799, 810, 810, 939, 1004, 1004, 1025, 1055, 1055], "ζ = 1/4*": [-13, 36, 38, 74, 75, 77, 82, 90, 92, 95, 106, 118, 151, 163, 182, 191, 193, 206, 207, 214, 235, 239, 252, 261, 269, 273, 292, 292, 296, 299, 302, 317, 318, 319, 328, 330, 335, 339, 344, 351, 352, 376, 388, 396, 404, 415, 416, 424, 434, 441, 447, 453, 459, 460, 638, 660, 683, 683, 725, 729, 733, 766, 779, 790, 805, 809, 947, 1000, 1005, 1025, 1053, 1055], "ζ = 1/2": [-10, 46, 54, 80, 82, 94, 120, 123, 131, 136, 137, 140, 143, 150, 171, 172, 175, 187, 192, 215, 229, 236, 238, 249, 262, 279, 288, 292, 296, 306, 306, 317, 319, 320, 329, 330, 331, 331, 347, 350, 351, 383, 394, 408, 413, 421, 421, 425, 426, 442, 448, 448, 448, 463, 640, 662, 707, 711, 719, 752, 759, 767, 772, 774, 789, 809, 959, 990, 1004, 1033, 1045, 1055]}, "(ζ, ζ, 0)": {"ζ = 0": [-35, 0, 0, 0, 22, 22, 69, 69, 84, 92, 92, 105, 160, 169, 187, 187, 195, 212, 214, 216, 236, 246, 261, 265, 265, 287, 290, 294, 298, 303, 303, 316, 326, 329, 329, 329, 333, 333, 341, 350, 352, 353, 384, 396, 401, 409, 409, 415, 442, 442, 450, 450, 458, 462, 633, 633, 657, 672, 717, 729, 729, 766, 784, 799, 810, 810, 939, 1004, 1004, 1025, 1055, 1055], "ζ = 1/3*": [68, 68, 90, 90, 91, 92, 100, 100, 117, 120, 123, 123, 147, 170, 170, 176, 191, 191, 197, 217, 217, 232, 251, 262, 262, 266, 287, 287, 298, 305, 313, 313, 325, 325, 325, 333, 333, 339, 348, 348, 368, 368, 384, 399, 399, 430, 432, 432, 440, 440, 442, 444, 444, 467, 659, 679, 700, 700, 720, 759, 759, 768, 768, 781, 781, 805, 966, 966, 1016, 1039, 1039, 1056], "ζ = 1/2": [-10, 46, 54, 80, 82, 94, 120, 123, 131, 136, 137, 140, 143, 150, 171, 172, 175, 187, 192, 215, 229, 236, 238, 249, 262, 279, 288, 292, 296, 306, 306, 317, 319, 320, 329, 330, 331, 331, 347, 350, 351, 383, 394, 408, 413, 421, 421, 425, 426, 442, 448, 448, 448, 463, 640, 662, 707, 711, 719, 752, 759, 767, 772, 774, 789, 809, 959, 990, 1004, 1033, 1045, 1055]}, "(0, 0, ζ)": {"ζ = 0": [-35, 0, 0, 0, 22, 22, 69, 69, 84, 92, 92, 106, 160, 160, 187, 187, 195, 212, 212, 216, 236, 236, 246, 261, 265, 265, 294, 294, 303, 303, 316, 316, 322, 329, 329, 329, 333, 333, 341, 352, 352, 384, 394, 396, 401, 409, 409, 415, 415, 442, 442, 450, 458, 462, 633, 633, 657, 657, 711, 717, 729, 729, 784, 799, 810, 810, 980, 1004, 1004, 1025, 1055, 1055], "ζ = 1/4*": [30, 30, 56, 56, 71, 79, 87, 87, 88, 110, 115, 115, 157, 157, 184, 190, 190, 197, 197, 201, 240, 240, 249, 263, 263, 266, 266, 270, 290, 304, 304, 313, 313, 314, 331, 331, 332, 332, 370, 374, 374, 383, 395, 399, 404, 406, 406, 416, 416, 437, 437, 444, 459, 462, 639, 639, 654, 654, 712, 716, 753, 753, 786, 797, 806, 806, 988, 1010, 1010, 1020, 1049, 1049], "ζ = 1/2": [50, 50, 50, 50, 94, 94, 137, 137, 137, 137, 143, 143, 159, 159, 161, 161, 161, 161, 210, 210, 210, 210, 259, 259, 259, 259, 261, 261, 293, 293, 309, 309, 309, 309, 330, 330, 330, 330, 381, 381, 397, 397, 397, 397, 397, 397, 424, 424, 424, 424, 426, 426, 461, 461, 648, 648, 648, 648, 714, 714, 790, 790, 790, 790, 791, 791, 1006, 1006, 1030, 1030, 1030, 1030]}}, "density_of_states": {"bin_width_cm-1": 100, "percent_of_modes": [8, 17, 17, 19, 14, 0, 4, 11, 1, 2, 6], "percent_imaginary": "<0.1"}, "mean_frequency_cm-1": null, "zero_point_energy_meV_per_atom": null, "vibrational_entropy_J_per_K_mol_atoms": null, "isochoric_heat_capacity_J_per_K_mol_atoms": null}, "ground_state": {"method": "r²SCAN", "program": "our DFT code", "energy_above_hull_meV_per_atom": 11, "magnetic_order": "none"}, "notes_on_the_results": {"notes": ["There are imaginary modes at 2 of the 4 wavevectors that were calculated. The lowest calculated mode is 35i cm⁻¹ at Γ. It has 96% of its kinetic energy on O. O moves furthest. So the crystal would distort at 0 K, unless zero-point motion prevents it. Heat can make such a structure stable, which harmonic phonons can't show.", "The optical frequencies at Γ are without the shift of the longitudinal modes, which takes none above the highest.", "The sums over the modes don't count as values, since they need every mode to be real. With every imaginary mode taken as a real one of the same size, the sums over the zone give a mean frequency of 408 cm⁻¹, a zero-point energy of 75.9 meV per atom, and at 298 K an entropy of 18.8 and a heat capacity of 18.0 J/(K·mol of atoms). The lowest gap in the spectrum runs from 467 to 633 cm⁻¹.", "The remaining notes are on the crystal's structure and ground state.", "The crystal lies 11 meV per atom above another structure of this formula, a measured one (COD 2106293) in space group P-1."]}, "run_times": {"this_property": ["Our DFT code, r²SCAN single point (24 atoms, 144 k-points): 37 s on 4 vCPUs (AMD EPYC).", "Our DFT code, r²SCAN single point, 59 runs: from 16 s (24 atoms, 144 k-points) to 2.2 min (48 atoms, 72 k-points) on 16 vCPUs (AMD EPYC), summing to 63 min.", "Our DFT code, r²SCAN DFPT permittivity and Born charges with their ground state (24 atoms, 4×4×4 k-mesh, further k-points of its own for the field's response): 47 s on 16 vCPUs (AMD EPYC).", "phonopy, phonon spectrum and thermal properties from given force constants (24 atoms): 5 s on 4 vCPUs (AMD EPYC).", "phonopy, phonon density of states from given force constants (24 atoms): 3 s on 4 vCPUs (AMD EPYC).", "phonopy, phonon dispersion from given force constants (24 atoms): 2 s on 4 vCPUs (AMD EPYC).", "Together these used 17 vCPU-hours."]}}